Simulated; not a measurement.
{"formula": "Ag2GeS3", "space_group": "Cmc2_1", "property": "surface energy and band edges", "of": {"face": "(0 1 0)", "termination": "Ag2S, with Ge at 0.10 Å beneath it as cut"}, "method": {"name": "r²SCAN on a slab, with HSE06 for the band edges that are marked so", "program": "dft", "known_error": "In our tests on ten faces, ionisation energies were on average 0.4 eV off in HSE06 and 0.8 in r²SCAN, and up to 1.1 and 1.7 too low (MgO), and seven faces' affinities 0.3 and 0.4 eV off on average, and up to 0.9 and 1.2; the surface energy is untested."}, "notes": ["The cut breaks 5.2 Ag–S (2.52 Å) and 2.6 Ge–S (2.29 Å) bonds per nm², for the two new faces together.", "The slab is bare and stoichiometric. A learned potential (PET-OMat) chose its cut and starting positions, from which r²SCAN relaxed it, with its middle held. A reconstruction may have been missed.", "The remaining notes are on the crystal's structure and ground state.", "r²SCAN puts Cu's and Ag's filled d levels too high, so such a compound's gap is typically 0.6 to 1.1 eV too narrow, and can close."], "values": {"surface_energy_J_per_m2": 0.28, "ionisation_energy_eV": 5.75, "electron_affinity_eV": 4.81, "ionisation_energy_hse06_eV": 6.22, "electron_affinity_hse06_eV": 4.58, "gap_at_face_eV": 0.94, "tensile_surface_stress_averaged_over_directions_N_per_m": -0.1, "outer_atoms_move_out_from_slab_middle_A": {"Ag": -0.82, "S": 0.07}}, "structure": {"cell": {"a": 11.823, "b": 7.039, "c": 6.45}, "sites": [["Ag", "8b", 0.1553, 0.1472, 0], ["Ge", "4a", 0, 0.3411, 0.4718], ["S", "4a", 0, 0.3587, 0.8354], ["S", "8b", 0.1563, 0.196, 0.389]], "relaxed_in": "r²SCAN", "starting_structure": "a calculated one from the Materials Project", "slab": {"atoms": 60, "thickness_A": 17.6, "surface_cell": {"a": 6.45, "b": 11.82, "gamma": 90.0}}}, "ground_state": {"method": "r²SCAN", "program": "dft", "energy_above_hull_meV_per_atom": 0, "magnetic_order": "none"}, "run_times": {"this_property": ["The learned potential PET-OMat, first guess at the structure, which DFT may not use (12 atoms): 11 s on 4 vCPUs (AMD EPYC).", "The learned potential PET-OMat, screening and relaxations of candidate slabs, 3 runs (at most 128 atoms): from 49 s (1 face) to 6.1 min (12 faces) on 16 vCPUs, summing to 8.0 min.", "r²SCAN relaxation in a fixed cell, 7 runs (cell with vacuum): from 63 s (24 atoms, 16 k-points, 5 steps) to 3.4 min (36 atoms, 8 k-points, 6 steps) on 16 vCPUs, summing to 16 min.", "r²SCAN single point, 7 runs: from 24 s (12 atoms, 150 k-points) to 79 s (36 atoms, 6 k-points, cell with vacuum) on 4 vCPUs (AMD EPYC), summing to 5.0 min.", "r²SCAN single point, 6 runs (cell with vacuum): from 21 s (24 atoms, 25 k-points) to 78 s (60 atoms, 15 k-points) on 16 vCPUs, summing to 3.4 min.", "r²SCAN single point with band energies, 3 runs (cell with vacuum): from 71 s (36 atoms, 25 k-points, bands at 16 k-points) to 8.6 min (60 atoms, 15 k-points, bands at 14 k-points) on 16 vCPUs (AMD EPYC), summing to 11 min.", "r²SCAN single point with band energies, 2 runs (12 atoms, bands at 1 k-point): 13 s (64 k-points) and 17 s (105 k-points) on 4 vCPUs (AMD EPYC).", "HSE06 single point with band energies (12 atoms, 64 k-points, bands at 1 k-point): 93 s on 16 vCPUs (AMD EPYC).", "HSE06 single point, 3 runs (cell with vacuum): from 3.5 min (24 atoms, 9 k-points) to 14 min (36 atoms, 6 k-points) on 16 vCPUs, summing to 22 min.", "Together these used 17 vCPU-hours.", "These runs were for 4 cuts of its faces together."]}}